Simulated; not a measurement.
{"formula": "Na2Li8U11W2O44", "space_group": "P-1", "property": "Bader charges", "method": {"name": "r²SCAN, with Bader's analysis of the density", "program": "our DFT code", "known_error": "In our tests on over 100 crystals, our DFT code's and VASP's mean charges of an element differed by 0.01 e in the median, and by about 0.3 e at most, in perchlorates, where our DFT code's match a calculation with all the electrons."}, "notes": ["Sites are numbered by element in the order of the structure's list, and are given only where an element's atoms differ by 0.05 e or more.", "A Bader charge is not an oxidation state: in a salt it's usually smaller, and in an alloy it also counts how the atoms share the space.", "Our own script averages the atoms' charges, and gives any maximum of the density on a bond between two like atoms of a non-metal or metalloid to those atoms.", "The values leave out spin–orbit coupling.", "The remaining notes are on the crystal's structure and ground state.", "Where empty 5f levels set the gap, that in r²SCAN can be far narrower than a hybrid functional's, and we haven't tested it against measurement.", "With spin–orbit coupling a gap in r²SCAN is usually too narrow, so it needn't be nearer the real one than the gap without."], "caution": "The crystal's structure or ground state is in some doubt; see the notes after the results.", "values": {"mean_charges_e": {"Na": 0.92, "Li": 0.92, "U": 3.02, "W": 3.07, "O": -1.1}, "charges_of_unlike_sites_e": {"O1": -1.18, "O2": -1.17, "O3": -1.21, "O4": -1.05, "O5": -1.23, "O6": -1.05, "O7": -1.05, "O8": -1.04, "O9": -1.06, "O10": -1.19, "O11": -1.11, "O12": -1.01, "O13": -1.05, "O14": -1.03, "O15": -0.99, "O16": -1.09, "O17": -1.05, "O18": -1.21, "O19": -1.21, "O20": -1.16, "O21": -1.02, "O22": -1.16}, "mean_basin_volumes_Å3": {"Na": 9.8, "Li": 3.5, "U": 14.2, "W": 9.3, "O": 15.0}}, "structure": {"cell": {"a": 6.942, "b": 11.235, "c": 12.112, "alpha": 99.46, "beta": 106.24, "gamma": 90.15}, "sites": [["Na", "2i", 0.4915, 0.1963, 0.0065], ["Li", "2i", 0.0141, 0.644, 0.9803], ["Li", "2i", 0.2292, 0.3796, 0.5155], ["Li", "2i", 0.2931, 0.7706, 0.489], ["Li", "2i", 0.318, 0.0694, 0.5008], ["U", "1a", 0, 0, 0], ["U", "2i", 0.1941, 0.6443, 0.7197], ["U", "2i", 0.2062, 0.2696, 0.7334], ["U", "2i", 0.2796, 0.8561, 0.2406], ["U", "2i", 0.2885, 0.2185, 0.2553], ["U", "2i", 0.3035, 0.5437, 0.2776], ["W", "2i", 0.2163, 0.9573, 0.7235], ["O", "2i", 0.0244, 0.8365, 0.7218], ["O", "2i", 0.0283, 0.0786, 0.7269], ["O", "2i", 0.1376, 0.7121, 0.309], ["O", "2i", 0.1383, 0.5066, 0.1262], ["O", "2i", 0.1487, 0.3887, 0.3278], ["O", "2i", 0.1477, 0.8083, 0.0802], ["O", "2i", 0.1611, 0.2222, 0.0973], ["O", "2i", 0.1639, 0.651, 0.5649], ["O", "2i", 0.195, 0.2146, 0.579], ["O", "2i", 0.1982, 0.4486, 0.6876], ["O", "2i", 0.2159, 0.0264, 0.1756], ["O", "2i", 0.212, 0.9932, 0.937], ["O", "2i", 0.2153, 0.935, 0.5779], ["O", "2i", 0.2239, 0.6559, 0.877], ["O", "2i", 0.2313, 0.3102, 0.889], ["O", "2i", 0.4002, 0.9178, 0.3976], ["O", "2i", 0.4091, 0.1939, 0.4058], ["O", "2i", 0.408, 0.8448, 0.7824], ["O", "2i", 0.4119, 0.0895, 0.7881], ["O", "2i", 0.4545, 0.6938, 0.228], ["O", "2i", 0.4664, 0.5908, 0.4265], ["O", "2i", 0.4719, 0.3788, 0.2521]], "relaxed_in": "r²SCAN", "starting_structure": "a calculated one from the Materials Project"}, "ground_state": {"method": "r²SCAN", "program": "our DFT code", "energy_above_hull_meV_per_atom": 0, "magnetic_order": "none"}, "notes_on_the_results": {"notes": ["The remaining notes are on the crystal's structure and ground state.", "The ground state's band edges weren't searched for again with spin–orbit coupling, so its gap with that may be too wide."]}, "run_times": {"this_property": ["Our DFT code, r²SCAN single point with Bader charges (67 atoms, 54 k-points): 3.6 min on 16 vCPUs (AMD EPYC)."]}}